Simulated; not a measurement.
{"formula": "K4RuO4", "space_group": "I4/m", "property": "Bader charges", "method": {"name": "r²SCAN, with Bader's analysis of the density", "program": "our DFT code", "known_error": "In our tests on over 100 crystals, our DFT code's and VASP's mean charges of an element differed by 0.01 e in the median, and by about 0.3 e at most, in perchlorates, where our DFT code's match a calculation with all the electrons."}, "notes": ["A Bader charge is not an oxidation state: in a salt it's usually smaller, and in an alloy it also counts how the atoms share the space.", "Our own script averages the atoms' charges, and gives any maximum of the density on a bond between two like atoms of a non-metal or metalloid to those atoms.", "The remaining notes are on the crystal's structure and ground state.", "r²SCAN can choose the wrong magnetic order, or give one to a crystal that really has none."], "caution": "The crystal's structure or ground state is in some doubt; see the notes after the results.", "structure": {"cell": {"a": 7.771, "c": 5.388}, "sites": [["K", "8h", 0.2052, 0.4074, 0], ["Ru", "2a", 0, 0, 0], ["O", "8h", 0.0742, 0.7676, 0]], "relaxed_in": "r²SCAN", "starting_structure": "a calculated one, made by putting other elements into a structure from the Materials Project or the Crystallography Open Database and relaxing it with the learned potential PET-OMat"}, "values": {"mean_charges_e": {"K": 0.82, "Ru": 1.38, "O": -1.16}, "mean_basin_volumes_Å3": {"K": 19.5, "Ru": 20.2, "O": 16.2}}, "ground_state": {"method": "r²SCAN", "program": "our DFT code", "energy_above_hull_meV_per_atom": 0, "magnetic_order": "antiferromagnetic"}, "notes_on_the_results": {"notes": ["The remaining notes are on the crystal's structure and ground state.", "Without a U, the gap in r²SCAN of a compound with moments on an open d shell can be several times too narrow.", "The ground state leaves out spin–orbit coupling, which is strong on Ru, and can change or remove the moments, and with them the order and any gap."]}, "run_times": {"this_property": ["Our DFT code, r²SCAN single point with Bader charges (18 atoms, 128 k-points, spin-polarised): 60 s on 16 vCPUs (Intel Xeon)."]}}